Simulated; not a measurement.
{"formula": "Be2Sn2As3P", "space_group": "C2", "property": "point defect", "of": {"defect": "O on As's site", "site": ["As", "4c", 0.2499, 0.7439, 0.6952]}, "method": {"name": "HSE06 supercell at one k-point, with the atoms held where r²SCAN left them after a search in PBEsol, and corrected for its size", "program": "VASP 6.6.1, with our DFT code for the band gap and the permittivities, and pydefect 0.10.1 for the correction"}, "notes": ["Only the nearest neighbours are listed, so longer bonds may be left out."], "caution": "Some of these results are doubtful; see the notes after them.", "values": {"host_band_gap_eV": 1.36, "stable_charges": [1, -1, -2], "further_charges_may_be_stable": true, "transition_levels": [{"charges": "+1/-1", "above_valence_band_eV": 0.18, "below_conduction_band_eV": 1.19}, {"charges": "-1/-2", "above_valence_band_eV": 1.19, "below_conduction_band_eV": 0.17}]}, "structure": {"cell": {"a": 12.473, "b": 5.562, "c": 5.561, "beta": 116.28}, "sites": [["Be", "4c", 0.1214, 0, 0.3804], ["Sn", "4c", 0.1241, 0.4876, 0.87], ["As", "2a", 0, 0.7955, 0], ["As", "4c", 0.2499, 0.7439, 0.6952], ["P", "2b", 0, 0.1954, 0.5]], "relaxed_in": "r²SCAN", "starting_structure": "a calculated one from the Open Quantum Materials Database"}, "ground_state": {"method": "r²SCAN", "program": "our DFT code", "energy_above_hull_meV_per_atom": 3, "magnetic_order": "none"}, "notes_on_the_results": {"notes": ["Charges from +1 to −3 were calculated, in a supercell of 48 atoms whose images lie 10.4 Å apart. There, at one mean-value k-point, away from Γ, VASP relaxed 20 defect structures with PBEsol, and then, with r²SCAN, the best at each charge that the defect held. A relaxation stops, often at its first step in the second functional, once it is predicted to gain under 4 meV more in the first or 8 meV in the second, and that gain is counted. One that runs out of steps may have up to 50 meV left. The size correction (after Kumagai and Oba) uses a static permittivity of 12.8 to 13.1 by axis. Of two sites it is on the one that is lowest at a charge of +1, by 0.13 eV in PBEsol. Its other charges were started only there, and on another site its levels may differ.", "VASP then ran HSE06 on five of the defect's structures and on the perfect cell, with the atoms held. Those are the states that were stable in r²SCAN or might become so, and the hybrid hasn't tested any other charge. The valence-band top is the perfect cell's highest level, moved by r²SCAN's step from its k-point to the true top, and the gap of 1.4 eV is HSE06's by our DFT code. These values leave out spin–orbit coupling, which narrows the ground state's gap by 0.09 eV.", "As the Fermi level rises through the gap, the defect's charge goes from +1 to −1, then −2. (+1/−1) lies 0.18 eV above the valence-band top and 1.19 eV below the conduction-band bottom. It takes more than one electron at once, but there the charge 0 lies 0.07 eV higher, so near that a negative U isn't shown. (−1/−2) lies 1.19 eV above the valence-band top and 0.17 eV below the conduction-band bottom.", "Counting from the valence-band top, the study from r²SCAN's energies, in the same gap, has (+1/−1) unsettled at 0.13 eV; (−1/−2) at 1.13 eV.", "At a charge of +1, it has 2 Be at 1.69 Å and 2 Sn at 2.52 Å, where As had 2 Be at 2.28 Å and 2 Sn at 2.61 Å. At a charge of −1, it has 2 Be at 1.51 Å, where As had 2 Be at 2.28 Å and 2 Sn at 2.61 Å (of which 2 Sn are now 2.83 to 2.96 Å away), and lies 0.8 Å off the site. At a charge of −2, with one unpaired electron and 64% of the atoms' spin on two Sn, one P and one As, it has 2 Be at 1.50 Å, where As had 2 Be at 2.28 Å and 2 Sn at 2.61 Å (of which 2 Sn are now 2.97 to 3.02 Å away), and lies 0.9 Å off the site.", "That near the conduction-band bottom, and at so high a charge, (−1/−2) may not lie in the gap at all, given the error of the correction for the cell's size. Not every starting structure settled in the search for a distortion that traps a hole at a charge of −1, so a lower state at a charge of 0 may have been missed.", "The remaining notes are on the crystal's structure and ground state.", "At its size, the gap in r²SCAN is typically 20 to 40% too narrow, by our tests, and can be under half the real one."], "on_the_method": {"known_error": "Twenty donors' levels were 0.13 eV from measured ones on average, but the eight deeper than 0.1 eV were 0.3 off and the worst 1.2."}}, "run_times": {"this_property": ["Our DFT code, r²SCAN single point (8 atoms, 48 k-points): 5 s on 4 vCPUs (AMD EPYC 9R45).", "Our DFT code, HSE06 single point with band energies (8 atoms, 5×5×5 k-mesh, bands at 3 k-points): 2.9 min on 16 vCPUs (AMD EPYC).", "Our DFT code, r²SCAN single point with band energies (8 atoms, 135 k-points, bands at 4 k-points): 10 s on 4 vCPUs (Intel Xeon 6975P-C).", "Our DFT code, r²SCAN DFPT Γ-point phonons, permittivity and Born charges with their ground state (8 atoms, 128 k-points, 432-point k-mesh for the density and further k-points of its own for the field's response): 55 s on 16 vCPUs (AMD EPYC).", "pydefect, finite-size charge corrections, 25 runs: 2 to 3 s each on 4 vCPUs (AMD EPYC), summing to 64 s.", "Its runs, timed or not, include those on the perfect crystal, and the semilocal search for the defect's structures."]}}